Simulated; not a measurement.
{"formula": "BaBr2F8", "space_group": "I-4", "property": "Bader charges", "method": {"name": "r²SCAN, with Bader's analysis of the density", "program": "our DFT code", "known_error": "In our tests on over 100 crystals, our DFT code's and VASP's mean charges of an element differed by 0.01 e in the median, and by about 0.3 e at most, in perchlorates, where our DFT code's match a calculation with all the electrons."}, "notes": ["A Bader charge is not an oxidation state: in a salt it's usually smaller, and in an alloy it also counts how the atoms share the space.", "Our own script averages the atoms' charges, and gives any maximum of the density on a bond between two like atoms of a non-metal or metalloid to those atoms.", "The remaining notes are on the crystal's structure and ground state.", "The gap of a halide in r²SCAN is typically 25 to 35% too narrow, by our tests."], "structure": {"cell": {"a": 9.672, "c": 8.022}, "sites": [["Ba", "2a", 0, 0, 0], ["Ba", "2c", 0, 0.5, 0.25], ["Br", "8g", 0.1576, 0.2233, 0.6348], ["F", "8g", 0.0161, 0.8207, 0.7309], ["F", "8g", 0.0592, 0.775, 0.2519], ["F", "8g", 0.0848, 0.382, 0.5318], ["F", "8g", 0.1601, 0.2456, 0.0435]], "relaxed_in": "r²SCAN", "starting_structure": "a calculated one from the Materials Project"}, "values": {"mean_charges_e": {"Ba": 1.79, "Br": 1.55, "F": -0.61}, "mean_basin_volumes_Å3": {"Ba": 23.8, "Br": 18.8, "F": 15.3}}, "ground_state": {"method": "r²SCAN", "program": "our DFT code", "energy_above_hull_meV_per_atom": 0, "magnetic_order": "none"}, "notes_on_the_results": {"notes": ["The basins leave out 2% of the cell, where the density is under 0.001 electrons per bohr³."]}, "run_times": {"this_property": ["Our DFT code, r²SCAN single point with Bader charges (22 atoms, 96 k-points): 30 s on 4 vCPUs (AMD EPYC)."]}}